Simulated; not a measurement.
{"formula": "AgInTe2", "space_group": "I-42d", "property": "core-level binding energy in X-ray photoemission", "of": {"line": "Ag 3d5/2"}, "method": {"name": "HSE06 without the valence electrons' spin–orbit coupling, with a core electron taken out of one atom in a supercell of 64 atoms, and the valence electrons relaxed (ΔSCF)", "program": "dft", "known_error": "In our tests without moments, this calculation in HSE06 put 15 measured lines of elements past Ti too low by 0.4 to 2.8 eV, so only differences between one element's crystals should be set against measurements."}, "notes": ["The hole leaves the supercell charged. The DFT code adds 0.16 eV for its periodic images, with the electrons' permittivity of 9.7 to 9.9 that it gives in r²SCAN.", "Counted from the valence band's top, an energy tells as much of that top as of the atom's charge, and a spectrum that is counted from the Fermi level would lie higher.", "If the valence band's top is mainly of the p states of Te, spin–orbit coupling would raise it, and the energy with it, by tenths of an eV.", "The energies are the calculation's own, with no measured line to set their scale. In the supercell, the DFT code's search for a lower state of the electrons was off. Satellites, vibrations and surfaces are left out.", "The remaining notes are on the crystal's structure and ground state.", "r²SCAN+rVV10 puts Cu's and Ag's filled d levels too high, so such a compound's gap is typically 0.6 to 1.1 eV too narrow, and can close.", "With spin–orbit coupling a gap in r²SCAN+rVV10 is usually too narrow, so it needn't be nearer the real one than the gap without."], "structure": {"cell": {"a": 6.476, "c": 12.758}, "sites": [["Ag", "4a", 0, 0, 0], ["In", "4b", 0, 0, 0.5], ["Te", "8d", 0.2457, 0.25, 0.125]], "relaxed_in": "r²SCAN+rVV10", "starting_structure": "a measured one from the Crystallography Open Database"}, "values": {"binding_energy_from_the_valence_band_top_eV": 365.62, "counted_from": "the valence band's top"}, "ground_state": {"method": "r²SCAN+rVV10", "program": "dft", "energy_above_hull_meV_per_atom": 0, "magnetic_order": "none"}, "notes_on_the_results": {"notes": ["The same calculation in plain r²SCAN gives 368.14 eV. Part of that difference is the core's own, and alike in all of the element's crystals."]}, "run_times": {"this_property": ["HSE06 single point (8 atoms, 72 k-points): 31 s on 16 vCPUs (AMD EPYC).", "r²SCAN DFPT permittivity and Born charges with their ground state (8 atoms, 147 k-points, 147-point k-mesh for the density and further k-points of its own for the field's response): 49 s on 16 vCPUs (AMD EPYC).", "pydefect, image-charge correction: 2 s on 4 vCPUs (AMD EPYC).", "HSE06 ΔSCF core-level binding energy from a ground state and a spin-polarised core-hole run (64 atoms, 9 k-points): 2.1 h on 32 vCPUs (Intel Xeon).", "r²SCAN+rVV10 single point (8 atoms, 72 k-points): 8 s on 4 vCPUs (AMD EPYC).", "r²SCAN single point (8 atoms, 72 k-points): 9 s on 4 vCPUs (AMD EPYC).", "r²SCAN ΔSCF core-level binding energy from a ground state and a spin-polarised core-hole run (64 atoms, 9 k-points): 9.3 min on 16 vCPUs (Intel Xeon).", "Together these used 71 vCPU-hours."]}}